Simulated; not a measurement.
{"formula": "Cs2Li2NpS4", "space_group": "C2/m", "property": "Bader charges", "method": {"name": "r²SCAN+rVV10, with Bader's analysis of the density", "program": "our DFT code", "known_error": "In our tests on over 100 crystals, our DFT code's and VASP's mean charges of an element differed by 0.01 e in the median, and by about 0.3 e at most, in perchlorates, where our DFT code's match a calculation with all the electrons."}, "notes": ["Sites are numbered by element in the order of the structure's list, and are given only where an element's atoms differ by 0.05 e or more.", "A Bader charge is not an oxidation state: in a salt it's usually smaller, and in an alloy it also counts how the atoms share the space.", "Our own script averages the atoms' charges, and gives any maximum of the density on a bond between two like atoms of a non-metal or metalloid to those atoms.", "The values leave out spin–orbit coupling.", "The remaining notes are on the crystal's structure and ground state.", "A partly filled 5f shell has several states in r²SCAN, and a calculation can end in one that is up to 0.1 eV per atom above the lowest, with another gap and another ranking of the magnetic orders.", "The ground state's moments on neptunium are the spins alone, without the orbital moments that spin–orbit coupling brings. The real moments on neptunium, and their order, may be quite different, or they may vanish.", "r²SCAN puts the filled 5f levels of neptunium too high and the empty ones too low, so the real gap may be much wider than r²SCAN's.", "With spin–orbit coupling a gap in r²SCAN+rVV10 is usually too narrow, so it needn't be nearer the real one than the gap without.", "r²SCAN+rVV10 can choose the wrong magnetic order, or give one to a crystal that really has none."], "structure": {"cell": {"a": 14.979, "b": 4.136, "c": 7.902, "beta": 108.66}, "sites": [["Cs", "4i", 0.1403, 0, 0.5621], ["Li", "4i", 0.3191, 0, 0.0151], ["Np", "2a", 0, 0, 0], ["S", "4i", 0.1885, 0, 0.1453], ["S", "4i", 0.4817, 0, 0.2159]], "relaxed_in": "r²SCAN+rVV10", "starting_structure": "a calculated one from the Alexandria database"}, "values": {"mean_charges_e": {"Cs": 0.79, "Li": 0.87, "Np": 2.05, "S": -1.34}, "charges_of_unlike_sites_e": {"S1": -1.41, "S2": -1.27}, "mean_basin_volumes_Å3": {"Cs": 36.0, "Li": 3.5, "Np": 19.3, "S": 33.4}}, "ground_state": {"method": "r²SCAN+rVV10", "program": "our DFT code", "energy_above_hull_meV_per_atom": 0, "magnetic_order": "antiferromagnetic"}, "run_times": {"this_property": ["Our DFT code, r²SCAN+rVV10 single point with Bader charges (18 atoms, 100 k-points, spin-polarised): 2.5 min on 16 vCPUs (AMD EPYC)."]}}